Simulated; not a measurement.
{"formula": "NaBi3O4At2", "space_group": "Amm2", "property": "relaxed structure and formation energy", "method": {"name": "r²SCAN", "program": "dft", "known_error": "On oxides and halides in our tests, it missed measured formation enthalpies by 0.07 eV per atom and volumes by 1% on average."}, "notes": ["A learned potential took the relaxation's first steps, and DFT finished it. No distortion of lower symmetry was looked for, except any that an order of spins or orbitals brings, so the crystal may be unstable against one.", "The values with spin–orbit coupling rest on a further run, with no atom moved. All the others leave it out. In our tests on four compounds of Pb, formation energies lay 0.12 eV per atom below measured enthalpies on average without the coupling, and 0.03 below with it.", "The hull is built from a list of measured and predicted phases of these elements, in the same method. Most of those were relaxed by a learned potential and then loosely by DFT, which in a few left the potential's cell as it was.", "A label such as Bi1 counts that element's sites, in the structure's order.", "Our list of phases has no other structure of this formula, so none was compared.", "Nearly all the compounds of At from which the hull is built are copies of like elements' compounds, so a missing competing phase is likelier than usual.", "Spin–orbit coupling, left out unless a result names it, is strong in At. In our r²SCAN tests it raised four astatides' formation energies by 0.2 eV per At atom, lowered KAtF₄'s by as much, and narrowed the astatides' gaps by up to 0.9 eV.", "Astatine has no stable isotope, so this crystal is radioactive.", "Its two gaps alone don't show whether spin–orbit coupling has inverted the bands.", "The gap in r²SCAN is typically 20 to 30% too narrow, by our tests.", "With spin–orbit coupling a gap in r²SCAN is usually too narrow, unless the bands are inverted, so it needn't be nearer the real one than the gap without."], "values": {"formation_energy_eV_per_atom": -1.227, "energy_above_hull_meV_per_atom": 0, "band_gap_eV": 1.48, "gap_is_direct": false, "least_direct_gap_eV": 1.96, "density_g_per_cm3": 8.41, "volume_Å3_per_atom": 22.39, "magnetic_order": "none", "formation_energy_with_spin_orbit_eV_per_atom": -1.062, "band_gap_with_spin_orbit_eV": 0.68, "least_direct_gap_with_spin_orbit_eV": 0.74, "dimensions_of_bonding": 3, "is_polar": true, "nearest_neighbours_Å": {"Bi–O": 2.24, "Na–O": 2.39, "Bi–At": 3.63, "Na–At": 3.63}, "neighbours": {"Na": "4 O at 2.39 Å, 4 Bi (2 at 3.59 and 2 at 3.61 Å) and 4 At (2 at 3.63 and 2 at 3.76 Å) [NaO₄At₄ square antiprism; 1 more At at 4.43 Å]", "Bi1 and Bi3": "4 O at 2.27 to 2.28 Å, 2 Bi at 3.58 Å, 2 Na at 3.59 to 3.61 Å and 4 At at 3.63 to 3.75 Å [more At from 4.44 Å]", "Bi2": "4 O at 2.24 Å, 4 Bi at 3.58 Å and 4 At (2 at 3.66 and 2 at 3.77 Å)", "O": "3 Bi (1 at 2.24, 1 at 2.27 and 1 at 2.28 Å) and 1 Na at 2.39 Å", "At1": "6 Bi (4 at 3.63 and 2 at 3.77 Å) and 2 Na at 3.76 Å", "At2": "2 Na at 3.63 Å and 6 Bi (2 at 3.66, 2 at 3.74 and 2 at 3.75 Å)"}, "lowest_mixture_of_other_formulas": [{"formula": "Bi5O7At", "space_group": "Ibca", "share_of_atoms": 0.433, "formation_energy_eV_per_atom": -1.243, "structure_is_by_analogy": true}, {"formula": "Bi4O5At2", "space_group": "P2_1", "share_of_atoms": 0.367, "formation_energy_eV_per_atom": -1.138, "structure_is_by_analogy": true}, {"formula": "NaAt", "space_group": "Fm-3m", "share_of_atoms": 0.2, "formation_energy_eV_per_atom": -1.276, "structure_is_by_analogy": true}], "energy_above_that_mixture_meV_per_atom": -16}, "structure": {"cell": {"a": 5.697, "b": 5.716, "c": 13.752}, "sites": [["Na", "2a", 0, 0, 0], ["Bi", "2a", 0, 0, 0.3399], ["Bi", "2b", 0.5, 0, 0.4981], ["Bi", "2b", 0.5, 0, 0.8413], ["O", "8f", 0.2595, 0.2392, 0.4169], ["At", "2a", 0, 0, 0.6777], ["At", "2b", 0.5, 0, 0.1642]], "relaxed_in": "r²SCAN", "before_relaxation": {"source": "a guess, made by putting other elements into another crystal's structure, with its cell estimated from like compounds, by learned potentials and a fit to DFT's volumes", "space_group": "Amm2", "cell": {"a": 5.74, "b": 5.75, "c": 13.674}, "sites": [["Na", "2a", 0, 0, 0], ["Bi", "2a", 0, 0, 0.3414], ["Bi", "2b", 0.5, 0, 0.499], ["Bi", "2b", 0.5, 0, 0.842], ["O", "8f", 0.2603, 0.2391, 0.4177], ["At", "2a", 0, 0, 0.6748], ["At", "2b", 0.5, 0, 0.1666]]}}, "notes_on_the_results": {"notes": ["Through its 4 O, Na shares edges with 4 Bi, and corners with 4 Bi. Through their 4 O, Bi1 and Bi3 each share edges with 2 Na and 2 Bi, and corners with 4 Bi (Bi–O–Bi 125°). Through its 4 O, Bi2 shares edges with 4 Bi, and corners with 4 Na. That count leaves out At.", "The formation energy is relative to bcc Na, rhombohedral Bi, O₂ molecules and solid At₂ (a calculated form, as the solid has never been made).", "The relaxed crystal is itself among the listed phases, one built by analogy with a form of NaBi₃O₄I₂.", "No moments survive from a start with parallel spins.", "The band gap is indirect, from the zone-boundary point k = (0.5, 0.5, 0.5) to the zone-boundary point k = (0, 0, 1). The least direct gap lies at the zone-boundary point k = (0, 0, 1). Here k is in the reciprocal axes of the conventional cell."]}, "run_times": {"relaxation_and_ground_state": ["The learned potential PET-MAD, first guess at the structure, which DFT may not use (10 atoms): 16 s on 4 vCPUs (Intel Xeon).", "r²SCAN single point, 2 runs (10 atoms): 5 s (36 k-points) and 27 s (48 k-points, spin-polarised) on 4 vCPUs (AMD EPYC).", "r²SCAN relaxation (10 atoms, 48 k-points, 15 steps): 5.4 min on 4 vCPUs (Intel Xeon).", "r²SCAN relaxation (10 atoms, 200 k-points, 2 steps): 34 s on 16 vCPUs (Intel Xeon).", "r²SCAN single point with band energies, 2 runs (10 atoms, 48 k-points): 15 s (bands at 28 k-points) and 83 s (bands at 73 k-points) on 4 vCPUs.", "r²SCAN+SOC single point with band energies, 2 runs (10 atoms, 36 k-points): 36 s (bands at 11 k-points) and 2.7 min (with a search for the band edges over many further k-points) on 16 vCPUs.", "Together these used 94 vCPU-minutes."]}}